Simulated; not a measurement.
{"step": "Ni(tmeda)Cl2* → NiCl2* + tmeda*", "abbreviations": {"tmeda": "tetramethylethylenediamine, C6H16N2"}, "face": "NiSi(111)", "about": "Part of a network of reactions for the thermal atomic layer deposition of NiSi on itself. The slab was cut from the crystal at rev-vdW-DF2's lattice (a = 5.156, b = 3.364, c = 5.600 Å), and is 8.2 Å thick, with its lowest 57% of atoms held and Ni and Si outermost. In rev-vdW-DF2 it had the lowest surface energy, by only 1 to 3%, of 39 endings of 9 low-index faces that aren't polar, each in its smallest cell, at chemical potentials midway between those of the film's equilibria with its two neighbouring solids. In rev-vdW-DF2's tests of this slab with Cl, CO and an adatom, a finer k-mesh than the energies' moved an energy of adsorption by up to 0.01 eV (0.8%), a wider cell (where the site was the same) by 0.009 eV (0.7%), and more held layers by 0.03 eV (2.3%), where the percentages are of those energies' mean size.", "method": "Plane-wave PAW DFT in our DFT code. rev-vdW-DF2 made the structures and vibrations, from starts that learned potentials proposed, and r²SCAN+rVV10, optB88-vdW and RPBE are single points on those structures. optB88-vdW is close kin to rev-vdW-DF2, so their agreement shows little, and RPBE has no dispersion, so it binds large fragments too weakly. A star marks what is adsorbed. Each fragment is alone in its cell on a clean face, where a film that grows is crowded and rough. Energies are electronic, with no zero-point energy unless they say so. The slab is Ni56Si64, with its lowest 68 atoms held, in a cell of 1.54 nm² by 27.5 Å, with a dipole correction. Its k-mesh is 2×2 shifted for structures and 3×3 shifted for energies, which are extrapolated from a Gaussian smearing of 0.2 eV. Each energy had a search for lower electronic states. rev-vdW-DF2's also tested for a magnet, and the other methods have spin only where it found one. Wavenumbers are with the slab held still, so by the reduced mass the stretch of a bond to one of its atoms is too low, by up to about half where that atom is much the lighter. Reactants and products are each at their lowest found, and apart, from runs that aren't among those timed here. For a metal complex that any cycle doses, a whole silane, H2, O2, O3 and N2O, that is only among the forms in which it lands from the gas. Free molecules and solids were relaxed in rev-vdW-DF2 too, in cells and meshes of their own, and each method has one cutoff for them and the slab. Atoms count as bonded within 1.22 times the sum of their covalent radii plus 0.1 Å, and hollows of different stacking aren't told apart.", "search": "The learned potential PET-MAD began 64 scans, and refined the lowest. Another learned potential climbed from 32 copies of the lowest tops. DFT tried 4 of the lowest paths, and a lower one may exist. Moves between sites and conformers are taken to be faster than the step. One calculator jumped between all these structures, which is the likely cause of any warning on its trajectory's energy.", "known_errors": ["Against 15 barriers of small molecules on Ru, Rh, Ir and NiAl, derived from measurements (three are those of functionals that match molecular beams, one of them RPBE), the mean absolute error was 0.41 eV (46% of the mean size) in rev-vdW-DF2, 0.50 (55%) in r²SCAN+rVV10, 0.35 (39%) in optB88-vdW and 0.16 (18%) in RPBE. On average rev-vdW-DF2 put the 7 from the gas 0.56 eV (77%) too low, the 5 splittings on the surface 0.29 eV (31%) too low and the 3 recombinations 0.28 eV (22%) too high. In rev-vdW-DF2, 29 differences between them of over 0.2 eV (0.87 on average) were 58% off, and 86% had the right sign. So rev-vdW-DF2 missed our pass mark (0.2 eV and 25%, with differences under 50% off and 85% right in sign). RPBE met it. Trends between faces are barely tested. No measured case had a halogen, a precursor or a large ligand, or was on Mo or a silicide.", "In all 26 whole reactions that were checked against tabulated enthalpies (of metal halides, carbonyls and RuO₄), all four methods put the way from the gaseous precursor to the film too far uphill, by a mean 1.6 to 1.9 eV a molecule (47% to 57% of the mean size). Their spread doesn't show this error, and how it's shared among the steps is unknown.", "A random 162 steps were searched again on PET-MAD alone, about three times as hard and from another seed. In rev-vdW-DF2 its top was over 0.1 eV lower (about 14% of a typical barrier) in 24, and that much higher in 11. Only 10 of the lower ones were converged saddles that lead to the products, and those were at most 0.5 eV lower.", "As a test of the program alone, VASP made r²SCAN+rVV10 single points on the same structures for 1099 steps of smaller fragments without spin. Its barriers differed from our DFT code's by a mean 0.004 eV (0.6% of their mean size), and by at most 0.03."], "outcome": "On the lowest proposed path DFT couldn't converge this step's saddle, so the barrier is only an estimate, which may be too high or too low. The top is no stationary point: DFT relaxed it with its reacting coordinates held where PET-MAD's path was highest, and with springs on any other bond within the adsorbate that was about to part. Its distances from the slab were held too, as a first relaxation slid away from that point or was otherwise unsound. ", "reaction_energy_eV": {"rev-vdW-DF2": -1.59, "r²SCAN+rVV10": -1.36, "optB88-vdW": -1.35, "RPBE": -1.09, "range": "0.50 eV, 37% of their mean size (0.24 eV without RPBE)", "signs": "agree"}, "in_rev-vdW-DF2": {"apart": {"Ni(tmeda)Cl2*": "Ni to 1 Si; Cl to 1 Si (×2)", "NiCl2*": "Ni to 2 Ni and 3 Si; Cl to 1 Ni; Cl to 1 Si", "tmeda*": "N to 1 Si (×2)"}, "at_the_top": {"bonds_to_the_slab_Å": {"Cl26–Si(s)": [2.21], "Cl27–Ni(s)": [2.36]}, "own_bonds_Å": {"Ni1–N6": 2.1, "C2–N6": 1.48, "N6–C7": 1.48, "N6–C11": 1.48, "C11–C14": 1.51, "Ni1–N17": 2.11, "C14–N17": 1.49, "N17–C18": 1.48, "N17–C22": 1.48, "Ni1–Cl26": 2.34, "Ni1–Cl27": 2.36}, "bader_charge_e": -0.46, "bader_charges_e": {"Ni1": 0.63, "C2": 0.3, "N6": -0.94, "C7": 0.29, "C11": 0.3, "C14": 0.3, "N17": -0.93, "C18": 0.29, "C22": 0.3, "Cl26": -0.7, "Cl27": -0.57}, "work_function_eV": {"clean": 4.92, "with_it": 3.54}, "d_band_centre_of_the_bonded_atoms_when_clean_eV": -2.01, "moment_of_the_cell_μB": 1.14, "largest_move_of_a_slab_atom_Å": 0.27, "structure_Å": "Ni1 0.00 0.00 2.51; C2 0.63 1.61 4.79; H3 0.37 0.64 5.23; H4 0.41 2.41 5.52; H5 1.71 1.61 4.59; N6 -0.09 1.84 3.52; C7 0.45 3.07 2.92; H8 1.49 2.93 2.63; H9 -0.14 3.34 2.04; H10 0.38 3.91 3.64; C11 -1.55 2.02 3.73; H12 -1.74 2.88 4.40; H13 -1.99 2.25 2.75; C14 -2.15 0.77 4.32; H15 -3.24 0.88 4.43; H16 -1.74 0.59 5.33; N17 -1.83 -0.42 3.48; C18 -2.92 -0.62 2.51; H19 -2.68 -1.47 1.86; H20 -3.87 -0.83 3.03; H21 -3.04 0.28 1.90; C22 -1.75 -1.62 4.35; H23 -1.60 -2.51 3.73; H24 -2.69 -1.73 4.93; H25 -0.90 -1.52 5.04; Cl26 2.25 0.38 1.98; Cl27 0.54 -2.27 2.16; Si(s) 2.40 -0.46 -0.06; Ni(s) 1.12 -2.45 -0.12"}}, "notes": ["Whatever has over nine atoms other than H is in a wider cell than the rest. Each energy is taken against its own cell's clean slab."], "doubts": ["Some of these results are doubtful; see the notes after them."], "notes_on_the_results": {"doubts": ["Each method takes the free molecule at its own lowest spin, with 0 unpaired electrons in rev-vdW-DF2, but 2 in r²SCAN+rVV10 and 2 in RPBE. On the surface they all began from rev-vdW-DF2's spin, so one that favours another may bind it too weakly, by up to several tenths of an eV.", "On PET-MAD the molecule broke as it landed in 17 of 112 tries, so it probably also has a faster way to split than this one."]}, "run_times": ["a search for a fragment's poses with the learned potential PET-MAD (147 atoms): 1,884 s on 16 vCPUs (AMD EPYC).", "a search for a step's saddles with the learned potential PET-MAD (147 atoms): 7,147 s on 16 vCPUs (AMD EPYC).", "rev-vdW-DF2 search for a saddle and its ends in our DFT code, with the learned potential PET-MAD choosing the steps (147 atoms): 6,458 s on 16 vCPUs (AMD EPYC).", "rev-vdW-DF2 relaxation of a slab in our DFT code (120 atoms): 55 s on 16 vCPUs (AMD EPYC).", "rev-vdW-DF2 single point on a slab in our DFT code, with a search for lower electronic states, 2 runs (120 atoms): 36 to 471 s each on 16 vCPUs (AMD EPYC).", "r²SCAN+rVV10 single point on a slab in our DFT code, with a search for lower electronic states (120 atoms): 214 s on 16 vCPUs (AMD EPYC).", "optB88-vdW single point on a slab in our DFT code, with a search for lower electronic states (120 atoms): 69 s on 16 vCPUs (AMD EPYC).", "RPBE single point on a slab in our DFT code, with a search for lower electronic states (120 atoms): 54 s on 16 vCPUs (AMD EPYC).", "searches for saddles and their ends with a learned potential, and not DFT (147 atoms): 27 s on one shared H100.", "rev-vdW-DF2 relaxation of a held top in our DFT code, with the learned potential PET-MAD choosing the steps (147 atoms): 650 s on 16 vCPUs (Intel Xeon).", "rev-vdW-DF2 single point on a slab in our DFT code, with a search for lower electronic states (147 atoms): 296 s on 32 vCPUs (AMD EPYC).", "r²SCAN+rVV10 single point on a slab in our DFT code, with a search for lower electronic states (147 atoms): 340 s on 32 vCPUs (AMD EPYC).", "optB88-vdW single point on a slab in our DFT code, with a search for lower electronic states (147 atoms): 319 s on 32 vCPUs (Intel Xeon).", "RPBE single point on a slab in our DFT code, with a search for lower electronic states (147 atoms): 960 s on 32 vCPUs (Intel Xeon).", "rev-vdW-DF2 force constants of an adsorbate by finite differences in our DFT code, 5 runs (147 atoms): 1,626 to 3,404 s each on 16 vCPUs (AMD EPYC, Intel Xeon)."]}